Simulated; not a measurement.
{"step": "CCCCC* → CCCC* + C*", "face": "Al₃Sc(111)", "about": "Part of a survey of atoms and small clusters of C, B, Si and P, some with N or O, which a precursor or co-reactant might leave in the thermal atomic layer deposition of Al3Sc on itself. The slab was cut from the crystal at rev-vdW-DF2's lattice (a = 4.094 Å), and is 7.3 Å thick, with its lowest 50% of atoms held and Al and Sc outermost. In rev-vdW-DF2 it had the lowest surface energy of 9 endings of 5 low-index faces that aren't polar, each in its smallest cell, at chemical potentials midway between those of the film's equilibria with its two neighbouring solids. In rev-vdW-DF2's tests of this slab with Cl, CO and an adatom, a finer k-mesh than the energies' moved an energy of adsorption by up to 0.03 eV (2.3%), a wider cell (where the site was the same) by 0.04 eV (2.8%), and more held layers by 0.11 eV (7.6%), where the percentages are of those energies' mean size.", "method": "Plane-wave PAW DFT in our DFT code. rev-vdW-DF2 made the structures and vibrations, from starts that learned potentials proposed, and r²SCAN+rVV10, optB88-vdW and RPBE are single points on those structures. optB88-vdW is close kin to rev-vdW-DF2, so their agreement shows little, and RPBE has no dispersion, so it binds large fragments too weakly. A star marks what is adsorbed. Each fragment is alone in its cell on a clean face, where a film that grows is crowded and rough. Energies are electronic, with no zero-point energy unless they say so. The slab is Al48Sc16, with its lowest 32 atoms held, in a cell of 1.16 nm² by 22.5 Å, with a dipole correction. Its k-mesh is 2×2 shifted for structures and 3×3 shifted for energies, which are extrapolated from a Gaussian smearing of 0.2 eV. Each energy had a search for lower electronic states. rev-vdW-DF2's also tested for a magnet, and the other methods have spin only where it found one. Wavenumbers are with the slab held still, so by the reduced mass the stretch of a bond to one of its atoms is too low, by up to about half where that atom is much the lighter. Reactants and products are each at their lowest found, and apart, from runs that aren't among those timed here. Atoms count as bonded within 1.22 times the sum of their covalent radii plus 0.1 Å, and hollows of different stacking aren't told apart.", "search": "The learned potential PET-MAD began 18 scans and 40 guesses with the bonds half made, and refined the lowest, which it also tried at 24 other places. Another learned potential climbed from 32 copies of the lowest tops. DFT tried 4 of the lowest paths, and a lower one may exist. Moves between sites and conformers are taken to be faster than the step. One calculator jumped between all these structures, which is the likely cause of any warning on its trajectory's energy.", "known_errors": ["Against 15 barriers of small molecules on Ru, Rh, Ir and NiAl, derived from measurements (three are those of functionals that match molecular beams, one of them RPBE), the mean absolute error was 0.41 eV (46% of the mean size) in rev-vdW-DF2, 0.50 (55%) in r²SCAN+rVV10, 0.35 (39%) in optB88-vdW and 0.16 (18%) in RPBE. On average rev-vdW-DF2 put the 7 from the gas 0.56 eV (77%) too low, the 5 splittings on the surface 0.29 eV (31%) too low and the 3 recombinations 0.28 eV (22%) too high. In rev-vdW-DF2, 29 differences between them of over 0.2 eV (0.87 on average) were 58% off, and 86% had the right sign. So rev-vdW-DF2 missed our pass mark (0.2 eV and 25%, with differences under 50% off and 85% right in sign). RPBE met it. Trends between faces are barely tested. No measured case had a halogen, a precursor or a large ligand, or was on Mo or a silicide.", "No measured case had B, Si, P, a bare cluster or a C–C scission, and the error in an energy of formation grows with each atom.", "A random 162 steps were searched again on PET-MAD alone, about three times as hard and from another seed. In rev-vdW-DF2 its top was over 0.1 eV lower (about 14% of a typical barrier) in 24, and that much higher in 11. Only 10 of the lower ones were converged saddles that lead to the products, and those were at most 0.5 eV lower.", "As a test of the program alone, VASP made r²SCAN+rVV10 single points on the same structures for 1099 steps of smaller fragments without spin. Its barriers differed from our DFT code's by a mean 0.004 eV (0.6% of their mean size), and by at most 0.03."], "outcome": "The top is a saddle that was converged on DFT's forces, with a negative curvature along its mode. DFT relaxations from its two sides gave the structures before and after it. Those could stop at 0.05 eV/Å, so either may be a shelf and no true minimum.", "top_above_the_reactants_eV": {"rev-vdW-DF2": 1.47, "r²SCAN+rVV10": 1.5, "optB88-vdW": 1.37, "RPBE": 1.63, "range": "0.26 eV, 17% of their mean size (0.13 eV without RPBE)"}, "reaction_energy_eV": {"rev-vdW-DF2": -0.13, "r²SCAN+rVV10": -0.07, "optB88-vdW": -0.22, "RPBE": 0.14, "range": "0.36 eV, 257% of their mean size (0.15 eV without RPBE)", "signs": "differ, but only by RPBE's"}, "rates": {"about": "By transition-state theory, at kT/h over the highest in free energy of the top and the two sides, with no tunnelling, diffusion or count of equivalent paths. Where two fragments meet, a constant is per site, and is to be multiplied by both coverages. The adsorbate's atoms vibrate harmonically on a rigid slab, with imaginary modes and those under 50 cm⁻¹ raised to that, which understates the entropy of what is loosely bound.", "°C": [200, 300, 400], "forward": {"rev-vdW-DF2_zero_point_change_to_the_top_eV": -0.05, "rev-vdW-DF2_prefactor_over_the_top_at_300_°C_per_s": "9.3e+12", "log10_rate_constant_per_s": {"rev-vdW-DF2": [-2.3, 0.4, 2.3], "r²SCAN+rVV10": [-2.6, 0.2, 2.1], "optB88-vdW": [-1.2, 1.3, 3.1], "RPBE": [-3.9, -0.9, 1.2], "range": [2.7, 2.2, 1.9], "range_without_RPBE": [1.4, 1.1, 1.0]}}, "backward": {"rev-vdW-DF2_zero_point_change_to_the_top_eV": -0.03, "rev-vdW-DF2_prefactor_over_the_top_at_300_°C_per_s": "1.8e+13", "log10_rate_constant_per_s": {"rev-vdW-DF2": [-3.5, -0.5, 1.6], "r²SCAN+rVV10": [-3.2, -0.2, 1.8], "optB88-vdW": [-3.4, -0.5, 1.6], "RPBE": [-2.3, 0.5, 2.4], "range": [1.2, 1.0, 0.8], "range_without_RPBE": [0.3, 0.3, 0.2]}}}, "in_rev-vdW-DF2": {"apart": {"CCCCC*": "C to 2 Al and 1 Sc (×2); C to 1 Al; C to 1 Al and 1 Sc; C to 1 Sc", "C*": "C to 4 Al and 2 Sc", "CCCC*": "C to 2 Al and 1 Sc (×2); C to 1 Sc (×2)"}, "along_the_path": {"before": {"eV_against_the_top_on_the_structures_mesh": -0.9, "parting_C4–C5_Å": 1.47, "bonded": "C to 2 Al and 1 Sc (×3); C to 1 Sc (×2)"}, "top": {"eV_against_the_top_on_the_structures_mesh": 0.0, "parting_C4–C5_Å": 2.13, "bonded": "C to 2 Al and 1 Sc; C to 1 Sc (×2); C to 1 Al and 1 Sc; C to 3 Al and 2 Sc"}, "after": {"eV_against_the_top_on_the_structures_mesh": -1.16, "parting_C4–C5_Å": 3.53, "bonded": "C to 2 Al and 1 Sc (×2); C to 1 Sc (×2); C to 3 Al and 2 Sc"}}, "at_the_top": {"bonds_to_the_slab_Å": {"C1–Al(s)": [1.99, 2.08], "C1–Sc(s)": [2.4], "C2–Sc(s)": [2.3], "C3–Sc(s)": [2.32], "C4–Al(s)": [1.9], "C4–Sc(s)": [2.49], "C5–Al(s)": [1.91, 1.93, 2.25], "C5–Sc(s)": [2.44, 2.54]}, "own_bonds_Å": {"C1–C2": 1.32, "C2–C3": 1.31, "C3–C4": 1.31}, "bader_charge_e": -4.77, "bader_charges_e": {"C1": -1.21, "C2": -0.3, "C3": -0.31, "C4": -0.72, "C5": -2.24}, "work_function_eV": {"clean": 4.43, "with_it": 4.57}, "d_band_centre_of_the_bonded_atoms_when_clean_eV": 1.94, "largest_move_of_a_slab_atom_Å": 0.58, "wavenumbers_cm-1": "307i 169 236 266 278 334 357 403 441 458 535 765 1068 1572 1788", "structure_Å": "C1 0.00 0.00 1.34; C2 -0.57 1.00 1.99; C3 -1.21 2.14 1.96; C4 -1.68 3.21 1.36; C5 -3.41 3.20 0.12; Sc(s) -0.03 1.97 -0.03; Al(s) -1.46 -0.78 0.08; Al(s) 1.50 -0.52 0.15; Al(s) -1.67 4.63 0.10; Sc(s) -2.96 3.57 -2.35; Sc(s) -5.56 2.08 -0.15; Al(s) -2.90 1.41 -0.33; Al(s) -4.54 4.75 0.01"}}, "doubts": ["Some of these results are doubtful; see the notes after them."], "notes_on_the_results": {"doubts": ["C* has an atom of C sunk below the slab's outer ones, and lies 0.60 eV in rev-vdW-DF2 under its lowest pose without that. Sites under a face weren't sought, so another face's or fragment's may have been missed."]}, "run_times": ["a search for a fragment's poses with the learned potential PET-MAD (69 atoms): 606 s on 16 vCPUs (Intel Xeon).", "a search for a step's saddles with the learned potential PET-MAD (69 atoms): 680 s on 16 vCPUs (Intel Xeon).", "rev-vdW-DF2 search for a saddle and its ends in our DFT code, with the learned potential PET-MAD choosing the steps, 2 runs (69 atoms): 230 to 464 s each on 16 vCPUs (AMD EPYC, Intel Xeon).", "rev-vdW-DF2 relaxation of a slab in our DFT code (64 atoms): 17 s on 16 vCPUs (AMD EPYC).", "rev-vdW-DF2 single point on a slab in our DFT code, with a search for lower electronic states, 3 runs (64 to 69 atoms): 12 to 126 s each on 16 vCPUs (AMD EPYC).", "r²SCAN+rVV10 single point on a slab in our DFT code, with a search for lower electronic states, 2 runs (64 to 69 atoms): 69 to 92 s each on 16 vCPUs (AMD EPYC, Intel Xeon).", "optB88-vdW single point on a slab in our DFT code, with a search for lower electronic states, 2 runs (64 to 69 atoms): 29 to 54 s each on 16 vCPUs (AMD EPYC, Intel Xeon).", "RPBE single point on a slab in our DFT code, with a search for lower electronic states, 2 runs (64 to 69 atoms): 21 to 25 s each on 16 vCPUs (AMD EPYC).", "searches for saddles and their ends with a learned potential, and not DFT (69 atoms): 22 s on one shared H100.", "rev-vdW-DF2 force constants of an adsorbate by finite differences in our DFT code (69 atoms): 773 s on 16 vCPUs (Intel Xeon)."]}